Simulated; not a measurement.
{"formula": "ScAg2Si2", "space_group": "I4/mmm", "property": "orbital make-up of the electronic states", "method": {"name": "r²SCAN, with Löwdin's projections of the states", "program": "our DFT code", "known_error": "In our tests on 61 crystals, our DFT code and VASP agreed within 0.05 eV on a centre and 1 point on a share nine times in ten, but another choice of orbitals often changes a share by 10 to 60% of itself, and typically moves a centre by 0.1 eV, or by 0.3 for an early metal's d and 0.7 for a metal's p."}, "notes": ["Our DFT code projects the states on free atoms' orbitals, made orthogonal by Löwdin's method, and our own script averages over energy, so counts and shares are approximate.", "A shell's centre is the mean energy of the middle 80% of its filled states, over all its element's atoms, and its marks are the means around their 10% and 90% points. Its count includes its share of the bonds, so a formally empty shell has one too.", "Energies are from the Fermi level, and states are counted down to −12 eV, or −17 for Sc 3d and Si 3p. A shell may have gaps between its marks, so its centre is a mean and needn't be a level. Weight in a distant band can pull a mark far out, and the centre too.", "Densities of states are of both spins, and are converged to about 5%, except beside narrow peaks and in dips. Those at the Fermi level are averaged over about 0.1 eV, so beside a steep edge they take in its tail.", "The rest of the states lies in shells that aren't named, such as most elements' outer s, or in no orbital, as between the atoms. Most metals' empty p shells aren't projected on, so their neighbours' counts and shares take in part of that weight.", "The d shell of Sc is wide enough to take in part of the neighbours' states, so its weight in the filled states and at the Fermi level can be too high."], "values": {"filled_shells": {"Sc 3d": {"electrons_per_atom": 1.9, "centre_eV": -2.16, "lower_mark_eV": -6.7, "upper_mark_eV": -0.4}, "Ag 4d": {"electrons_per_atom": 9.7, "centre_eV": -6.02, "lower_mark_eV": -7.3, "upper_mark_eV": -4.4}, "Si 3p": {"electrons_per_atom": 3.4, "centre_eV": -3.89, "lower_mark_eV": -7.6, "upper_mark_eV": -1.2}}, "states_at_the_fermi_level_per_eV_per_atom": 0.24, "mean_states_per_eV_per_atom_in_ranges_from_the_fermi_level": {"−1.5 to 0 eV": 0.3, "−0.3 to 0 eV": 0.22, "0 to 0.3 eV": 0.29, "0 to 1.5 eV": 0.43}, "shares_at_the_fermi_level_percent": {"Sc 3d": 51, "Si 3p": 30, "Ag 4d": 7, "the rest": 12}, "states_at_the_fermi_level_per_eV_per_atom_of_its_element": {"Sc 3d": 0.61, "Ag 4d": 0.041, "Si 3p": 0.18}}, "structure": {"cell": {"a": 4.003, "c": 10.865}, "sites": [["Sc", "2a", 0, 0, 0], ["Ag", "4d", 0, 0.5, 0.25], ["Si", "4e", 0, 0, 0.3971]], "relaxed_in": "r²SCAN", "starting_structure": "a calculated one from the Open Quantum Materials Database"}, "ground_state": {"method": "r²SCAN", "program": "our DFT code", "energy_above_hull_meV_per_atom": 100, "magnetic_order": "none"}, "notes_on_the_results": {"notes": ["Within 1.5 eV of the Fermi level the density of states, per eV and atom and averaged over about 0.1 eV, is highest (0.70) at +1.20 eV. Within 1.5 eV of the Fermi level it is lowest (0.22) at −0.30 eV."]}, "run_times": {"this_property": ["Our DFT code, r²SCAN single point with density of states (5 atoms, 10×10×10 k-mesh, 18×18×18 k-mesh for the density of states): 12 s on 16 vCPUs (Intel Xeon)."]}}